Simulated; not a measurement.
{"fragment": "N2H4", "formula": "H4N2", "covered_by": "N(CH3)2*, 3 in the cell, or 2.7 a nm²", "face": "Mo(110)", "about": "Part of a network of reactions for the thermal atomic layer deposition of Mo on itself. The slab was cut from the crystal at rev-vdW-DF2's lattice (a = 3.149 Å), and is 6.7 Å thick, with its lowest 50% of atoms held. In rev-vdW-DF2's tests of this slab with Cl, CO and an adatom, a finer k-mesh than the energies' moved an energy of adsorption by up to 0.03 eV (1.5%), a wider cell (where the site was the same) by 0.02 eV (0.8%), and more held layers by 0.02 eV (0.9%), where the percentages are of those energies' mean size. ", "method": "Plane-wave PAW DFT in our DFT code. rev-vdW-DF2 made the structures and vibrations, from starts that learned potentials proposed, and r²SCAN+rVV10, optB88-vdW and RPBE are single points on those structures. optB88-vdW is close kin to rev-vdW-DF2, so their agreement shows little. RPBE has no dispersion, so it binds large fragments too weakly, to the slab and to each other. A star marks what is adsorbed. Energies are electronic, with no zero-point energy unless they say so. PET-MAD ran with D3 dispersion. The slab is Mo64, with its lowest 32 atoms held, in a cell of 1.12 nm² by 22.5 Å, with a dipole correction. Its k-mesh is 2×2 shifted for structures and 3×3 for energies, which are extrapolated from a Gaussian smearing of 0.2 eV. Each energy had a search for lower electronic states. rev-vdW-DF2's also tested for a magnet, and the other methods have spin only where it found one. In a bond or a structure the slab's atoms are marked (s) and the layer's (l), and z is from the slab's highest atom under the layer alone. Atoms count as bonded within 1.22 times the sum of their covalent radii plus 0.1 Å, and hollows of different stacking aren't told apart. Wavenumbers are with the slab held still, so by the reduced mass the stretch of a bond to one of its atoms is too low, by up to about half where that atom is much the lighter. The layer is held still too, so the stretch of a heavy atom's bond to one of its light atoms can be several times too low. The layer's copies are spectators, and whatever the equation names is added to them. Every structure has that same count, which stay whole on the slab but are arranged anew, and its energy is taken against the layer alone, as its own search arranged it, which needn't be the lowest way. What is added can squeeze the spectators into the rest of a small cell, which can cost more than on a wide face at this coverage. Only a metal atom that is added, bare or in a complex, may bond to spectators, and not if one of its ligands is their like. Any other bond to one counts as another species, and so as another step. Whether such a layer would form, or last at a process's temperature, isn't tested here.", "the_layer_alone_in_rev-vdW-DF2": {"copies_by_their_bonds": {"N to 2 Mo": 3}}, "known_errors": ["Against 9 binding energies of H, O and small molecules on Ru, Rh and Ir, derived from measurements, the mean absolute error was 0.33 eV (29% of the mean size) in rev-vdW-DF2, 0.49 (43%) in r²SCAN+rVV10, 0.33 (29%) in optB88-vdW and 0.29 (25%) in RPBE. In rev-vdW-DF2, all of them were too strong. RPBE's error is mostly that of NH₃ and two alkanes, which it binds too weakly or not at all. In rev-vdW-DF2, 7 differences between them of over 0.2 eV (0.61 on average) were 25% off, and 100% had the right sign. So rev-vdW-DF2 missed our pass mark (0.2 eV and 25%, with differences under 50% off and 85% right in sign). Trends between faces are barely tested. No measured case had a halogen, a precursor or a large ligand, or was on Mo or a compound.", "That check is of clean faces. Among spectators only two values were checked, water's binding among O on Ru and CO's barrier to burning among O on Rh (with 0.44 of a layer, against the measured 0.5), and the mean absolute error was 0.18 eV (20% of the mean size) in rev-vdW-DF2, 0.33 (37%) in r²SCAN+rVV10, 0.18 (21%) in optB88-vdW and 0.27 (30%) in RPBE. These are too few for a pass.", "A lower arrangement may exist. A fragment that is no step's reactant has seldom had such a start.", "Of 161 random states and tops on covered faces, a search twice as long from another seed found one lower by over 0.1 eV for 29 (18%), by 1.12 eV at most, and only a higher one for 25. It found one for 1 of the 2 that had none.", "In 14 random cases with no spin in the narrower cells, VASP's r²SCAN+rVV10 gave the saddles' heights over their two ends within 0.008 eV of this program's on average (1.0% of their mean size), and 0.04 eV at worst."], "search": "The learned potential PET-MAD relaxed 72 starts, and then 32 changes to the lowest. Another learned potential relaxed the lowest again. DFT relaxed 5 of the proposed structures.", "reaction": "N2H4(g) → N2H4*", "its_energy_eV": {"covered": {"rev-vdW-DF2": -1.36, "r²SCAN+rVV10": -1.45, "optB88-vdW": -1.35, "RPBE": -0.46, "range": "0.99 eV, 86% of their mean size (0.10 eV without RPBE)", "signs": "agree"}, "clean": {"rev-vdW-DF2": -1.73, "r²SCAN+rVV10": -1.88, "optB88-vdW": -1.71, "RPBE": -0.91}}, "rise_from_the_clean_face_eV": {"rev-vdW-DF2": 0.38, "r²SCAN+rVV10": 0.43, "optB88-vdW": 0.36, "RPBE": 0.45, "range": "0.09 eV, 22% of their mean size (0.07 eV without RPBE)", "signs": "agree"}, "in_rev-vdW-DF2": {"bonded": "N to 1 Mo (×2)", "bonded_on_the_clean_face": "N to 1 Mo (×2)", "bonds_to_the_slab_Å": {"N1–Mo(s)": [2.29], "N4–Mo(s)": [2.29]}, "own_bonds_Å": {"N1–H2": 1.03, "N1–H3": 1.03, "N1–N4": 1.46, "N4–H5": 1.03, "N4–H6": 1.03}, "bader_charge_e": -0.02, "bader_charges_e": {"N1": -0.74, "H2": 0.37, "H3": 0.36, "N4": -0.74, "H5": 0.36, "H6": 0.37}, "work_function_eV": {"the_layer_alone": 3.48, "with_it": 2.89}, "wavenumbers_cm-1": "114 152 168 297 346 442 465 866 1005 1027 1152 1316 1508 1517 3185 3203 3307 3310", "to_the_nearest_spectators_Å": ["H6–H(l) 2.22", "H2–H(l) 2.68", "H5–H(l) 3.56"], "structure_Å": "N1 0.00 0.00 2.16; H2 0.99 0.25 2.30; H3 -0.32 -0.64 2.91; N4 -0.76 1.25 2.16; H5 -0.45 1.88 2.90; H6 -1.75 0.98 2.30; Mo(s) 0.12 -0.66 -0.03; Mo(s) -0.87 1.92 -0.03; H(l) -3.41 2.46 2.14; H(l) 3.44 0.65 3.31; H(l) 1.23 4.91 2.05"}, "run_times": ["a search for a fragment's layers with the learned potential PET-MAD (136 atoms): 2,316 s on 16 vCPUs (AMD EPYC).", "anneals by molecular dynamics, and relaxations with a learned potential, and not DFT (91 atoms): 99 s on one shared H100.", "relaxations with a learned potential, and not DFT, 2 runs (91 to 97 atoms): 1 to 2 s each on one shared H100.", "rev-vdW-DF2 relaxation of a slab in our DFT code, 9 runs (91 to 97 atoms): 70 to 222 s each on 16 vCPUs (AMD EPYC, Intel Xeon).", "rev-vdW-DF2 single point on a slab in our DFT code, with a search for lower electronic states, 4 runs (91 to 97 atoms): 29 to 574 s each on 16 vCPUs (AMD EPYC, Intel Xeon).", "a search for a fragment's poses with the learned potential PET-MAD (70 atoms): 176 s on 16 vCPUs (AMD EPYC).", "a search for a fragment's poses among spectators with the learned potential PET-MAD (97 atoms): 373 s on 16 vCPUs (AMD EPYC).", "r²SCAN+rVV10 single point on a slab in our DFT code, with a search for lower electronic states, 2 runs (91 to 97 atoms): 331 to 415 s each on 16 vCPUs (Intel Xeon).", "optB88-vdW single point on a slab in our DFT code, with a search for lower electronic states, 2 runs (91 to 97 atoms): 74 to 137 s each on 16 vCPUs (AMD EPYC, Intel Xeon).", "RPBE single point on a slab in our DFT code, with a search for lower electronic states, 2 runs (91 to 97 atoms): 36 to 78 s each on 16 vCPUs (AMD EPYC, Intel Xeon).", "rev-vdW-DF2 force constants of an adsorbate by finite differences in our DFT code (97 atoms): 1,167 s on 16 vCPUs (Intel Xeon)."]}